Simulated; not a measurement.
{"formula": "GaAlP2", "space_group": "P-4m2", "property": "point defect", "of": {"defect": "Mg on Ga's site"}, "method": {"name": "r²SCAN supercell at one k-point, searched from several starting structures in PBEsol, corrected for its size, and set against HSE06's band edges", "program": "VASP 6.6.1, with our DFT code for the band edges and the permittivity, and pydefect 0.10.1 for the correction", "known_error": "Twenty-four acceptors' levels were 0.26 eV from measured ones on average, and mostly too deep; formation energies were 0.5 eV off for Schottky and Frenkel pairs, nearly all in halides, and a like calculation of neutral oxygen vacancies was 0.8 eV off."}, "notes": ["Charges from +1 to −1 were calculated, in a supercell of 48 atoms whose images lie 10.2 Å apart. There, at one mean-value k-point, away from Γ, VASP relaxed seven defect structures with PBEsol, and then, with r²SCAN, the best at each charge that the defect held. A relaxation stops, often at its first step in the second functional, once it is predicted to gain under 4 meV more in the first or 8 meV in the second, and that gain is counted. One that runs out of steps may have up to 50 meV left. The size correction (after Kumagai and Oba) uses a static permittivity of 10.4 to 10.5 by axis.", "Only the nearest neighbours are listed, so longer bonds may be left out.", "The remaining notes are on the crystal's structure and ground state.", "The gap in r²SCAN is typically 20 to 30% too narrow, by our tests."], "caution": "Some of these results are doubtful; see the notes after them.", "structure": {"cell": {"a": 3.867, "c": 5.464}, "sites": [["Ga", "1a", 0, 0, 0], ["Al", "1c", 0.5, 0.5, 0.5], ["P", "2g", 0, 0.5, 0.2501]], "relaxed_in": "r²SCAN", "starting_structure": "a calculated one from the Materials Project"}, "values": {"host_band_gap_eV": 2.29, "stable_charges": [0, -1], "transition_levels": [{"charges": "0/-1", "above_valence_band_eV": 0.06, "below_conduction_band_eV": 2.23, "kind": "shallow acceptor"}], "formation_energy_with_fermi_level_at_valence_band_top_eV": {"+1": 2.35, "0": 1.62, "-1": 1.69}, "formation_energy_with_fermi_level_in_mid_gap_eV": 0.54, "growth_for_these_energies": {"favours_the_defect": "most", "chemical_potentials_from_elements_at_0_K_eV": {"Mg": -1.25, "Ga": -0.86}, "in_equilibrium_with": ["solid AlP from the Materials Project", "solid Mg₃P₂ from the Materials Project", "solid MgP₄ from the Materials Project"]}}, "ground_state": {"method": "r²SCAN", "program": "our DFT code", "energy_above_hull_meV_per_atom": 4, "magnetic_order": "none"}, "notes_on_the_results": {"notes": ["Aligned by the mean electrostatic potential, HSE06's valence-band top lies 0.29 eV below r²SCAN's, and its conduction-band bottom 0.11 eV above r²SCAN's, whose gap is 1.89 eV with the supercell's settings. Unless it is said below, a deep level stays put while those edges move, so its depth changes by that edge's shift.", "The level (0/−1) is shallow: no deeper state of its hole was found by a search that began in PBEsol, and a hydrogen-like model with a calculated band mass of 0.48 free-electron masses binds it by roughly 0.06 eV. No positive state was found to be stable in the gap (though the crossing (+1/−1) lies only 0.33 eV inside the valence band).", "At a charge of −1, it has 4 P at 2.47 Å, where Ga had 4 P at 2.37 Å.", "At a charge of +1 it or the atoms near it can rearrange, but the best such structure that was found misses being stable by 0.73 eV where it comes nearest: it has 4 P at 2.39 to 2.51 Å, where Ga had 4 P at 2.37 Å, and lies 0.6 Å off the site, and 2 P atoms have moved 0.7 to 0.8 Å off their sites.", "These energies put the crystal 4 meV per atom above its competing phases of other formulas, which is within the functional's error, so it is taken as level with them, which narrows the chemical potentials' range or fixes them.", "With the Fermi level less than 0.60 eV below the conduction-band bottom its energy is below zero, so it would form until it had pushed the Fermi level back.", "Another form of this crystal is 1 meV per atom lower, so this one may be unstable to a distortion that this supercell can't hold."]}, "run_times": {"this_property": ["Our DFT code, r²SCAN single point (4 atoms, 108 k-points): 3 s on 4 vCPUs (AMD EPYC 9R45).", "Our DFT code, HSE06 single point with band energies (4 atoms, 108 k-points, bands at 1 k-point): 12 s on 16 vCPUs (Intel Xeon).", "Our DFT code, r²SCAN single point with band energies (4 atoms, 216 k-points, bands at 4 k-points): 5 s on 4 vCPUs (Intel Xeon 6975P-C).", "Our DFT code, r²SCAN DFPT Γ-point phonons, permittivity and Born charges with their ground state (4 atoms, 245 k-points, 700-point k-mesh for the density and further k-points of its own for the field's response): 22 s on 4 vCPUs (Intel Xeon 6975P-C).", "pydefect, finite-size charge corrections, 6 runs: 2 to 3 s each on 4 vCPUs (AMD EPYC), summing to 16 s.", "Its runs, timed or not, include those on the perfect crystal, and any on an element, but not those behind its hull of competing phases."]}}